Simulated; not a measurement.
{"guest": "Sb", "face": "Ir(211)", "about": "Sb in place of Ir, from the face inwards. That bears on whether it gathers at the face of a growing film of Ir, or is buried in it. The face was cut from the crystal with a = 3.86 Å. It has (111) terraces three atoms wide, between (100) steps.", "method": "Plane-wave PAW DFT in VASP 6.6.1, with its usual datasets at 450 eV. rev-vdW-DF2 made the structures, from the proposals of the learned potential PET-MAD. RPBE, BEEF-vdW and r²SCAN+rVV10 are single points on those, with all lengths scaled to each one's own lattice. The face is an ideal one, in a small cell with no other defect, and energies are electronic unless they say otherwise. The slab is Ir56, 10.1 Å thick with its lowest 16 atoms held, in a cell of 0.73 nm² by 23.7 Å. Its k-mesh is 3×3 for structures and 4×4 shifted for energies, which are extrapolated from a Gaussian smearing of 0.2 eV, and have a dipole correction. The slab's runs have no spin, and each state was tested for a magnet from one start in rev-vdW-DF2. Against rev-vdW-DF2's, lengths are +0.7% in RPBE, +0.6% in BEEF-vdW, -0.4% in r²SCAN+rVV10. The guest is counted from SbH3 less 3/2 H2, in the gas, and the atom that it replaces from solid Ir.", "search": "One Ir atom was replaced in each of 4 of its planes. At each site, PET-MAD relaxed 32 starts up to 1.5 Å off the site, and DFT the lowest one or two that stayed within 2.4 Å of it and left the other atoms on theirs. Any structure in which whole planes of the film had slid was set aside, even if lower, since these values are for the unfaulted film. The guest may be lower between the atoms, on top of the face, or where a neighbour has filled the site, none of which is sought here, and nor is any barrier.", "known_errors": ["Our check against measurements, mostly quoted ones, had only lone atoms in pure metals, with no halogen and only two on a lattice site. It added the interstitials' zero-point energies. For the deepest H's energy against the enthalpy of solution in the bulk, in 14 cases (H), rev-vdW-DF2 was off by a mean 0.11 eV (24% of their mean size), and by 21% in the changes between them, which met our mark. The first figure is 42% in RPBE, 52% in BEEF-vdW and 23% in r²SCAN+rVV10. For the face's state against the deepest, beside the enthalpy of segregation, in 15 cases (C, S, Si and H), rev-vdW-DF2 was off by a mean 0.29 eV (23% of their mean size), and by 56% in the changes between them, which missed our mark. The first figure is 25% in RPBE, 25% in BEEF-vdW and 30% in r²SCAN+rVV10. Those on a lattice site were off by 0.70 eV (50%) and 0.75 eV (79%), against measurements that we had marked beforehand as weak.", "In random samples, the differences between a case's states and tops moved by a mean 0.01 eV (1% of their mean size) and at most 0.10 eV, in 174 cases, with two more k-points each way in rev-vdW-DF2. Lone atoms' formation energies then moved by a mean 0.01 eV (1% of their mean size) and at most 0.14 eV, in 171 cases. The Bader charges' grid wasn't tested.", "Our DFT code, a second code with its own datasets, differed on the energies between states and tops by a mean 0.02 eV (1% of their mean size) and at most 0.14 eV, in 122 cases, and in r²SCAN+rVV10 by a mean 0.02 eV (1% of their mean size) and at most 0.15 eV, in 122 cases. It didn't repeat the formation energies.", "On lattice sites, a larger slab moved those differences in rev-vdW-DF2 by a mean 0.11 eV (13% of their mean size) and at most 0.53 eV, in 18 cases, and the formation energies by a mean 0.09 eV (5% of their mean size) and at most 0.59 eV, in 20 cases.", "Between the atoms, a larger slab moved those differences in rev-vdW-DF2 by a mean 0.08 eV (4% of their mean size) and at most 0.37 eV, in 9 cases, and the formation energies by a mean 0.05 eV (4% of their mean size) and at most 0.20 eV, in 9 cases.", "With three times the starts, on the same potential, 1 of 119 states and 1 of 15 tops were new or over 0.05 eV lower."], "sites": [{"site_under_the_outermost_atoms_Å": 0.0, "the_guest_lies": "in the site", "formation_energy_eV": {"rev-vdW-DF2": -3.85, "RPBE": -3.15, "BEEF-vdW": -3.58, "r²SCAN+rVV10": -3.93, "range": "0.78 eV, 22% of their mean size", "signs": "agree"}, "energy_over_that_at_4.6_Å_eV": {"rev-vdW-DF2": -3.82, "RPBE": -3.57, "BEEF-vdW": -3.51, "r²SCAN+rVV10": -3.87, "range": "0.36 eV, 10% of their mean size", "signs": "agree"}, "in_rev-vdW-DF2": {"move_off_the_site_Å": 0.38, "height_over_the_clean_face's_outermost_atoms_Å": 0.34, "nearest_neighbours_Å": {"Ir": [2.79, 2.84, 2.84, 2.92, 2.92, 2.92, 2.92]}, "bader_charge_e": 0.55, "largest_move_of_a_film_atom_Å": 0.09, "it_and_its_neighbours_Å": "Sb 0.00 0.00 0.34; Ir 1.69 -1.38 -1.40; Ir 1.66 2.28 0.02; Ir -1.91 -2.08 0.02; Ir 0.82 1.10 -2.24; Ir -0.91 -1.02 -2.24; Ir -0.95 2.55 -0.72; Ir -2.69 0.42 -0.72"}}, {"site_under_the_outermost_atoms_Å": 0.7, "the_guest_lies": "beside or over the vacancy, rather than in it", "formation_energy_eV": {"rev-vdW-DF2": -2.64, "RPBE": -2.02, "BEEF-vdW": -2.45, "r²SCAN+rVV10": -2.67, "range": "0.65 eV, 27% of their mean size", "signs": "agree"}, "energy_over_that_at_4.6_Å_eV": {"rev-vdW-DF2": -2.62, "RPBE": -2.43, "BEEF-vdW": -2.38, "r²SCAN+rVV10": -2.61, "range": "0.24 eV, 10% of their mean size", "signs": "agree"}, "in_rev-vdW-DF2": {"move_off_the_site_Å": 1.12, "height_over_the_clean_face's_outermost_atoms_Å": 0.32, "nearest_neighbours_Å": {"Ir": [2.82, 2.82, 2.84, 2.84, 3.0, 3.01]}, "bader_charge_e": 0.61, "largest_move_of_a_film_atom_Å": 0.13, "it_and_its_neighbours_Å": "Sb 0.00 0.00 0.32; Ir -0.50 2.17 -1.40; Ir -2.23 0.05 -1.40; Ir 1.10 -2.60 -0.04; Ir 2.76 -0.56 -0.04; Ir 2.11 1.87 -0.72; Ir -1.41 -2.45 -0.72"}}, {"site_under_the_outermost_atoms_Å": 2.2, "the_guest_lies": "in the site", "formation_energy_eV": {"rev-vdW-DF2": -0.42, "RPBE": 0.02, "BEEF-vdW": -0.48, "r²SCAN+rVV10": -0.49, "range": "0.51 eV, 145% of their mean size", "signs": "too near zero to tell"}, "energy_over_that_at_4.6_Å_eV": {"rev-vdW-DF2": -0.4, "RPBE": -0.4, "BEEF-vdW": -0.41, "r²SCAN+rVV10": -0.43, "range": "0.03 eV, 7% of their mean size", "signs": "agree"}, "in_rev-vdW-DF2": {"move_off_the_site_Å": 0.03, "height_over_the_clean_face's_outermost_atoms_Å": -2.22, "nearest_neighbours_Å": {"Ir": [2.66, 2.66, 2.72, 2.77, 2.77, 2.77, 2.78, 2.78, 2.79, 2.79, 2.82, 2.82]}, "bader_charge_e": 1.03, "largest_move_of_a_film_atom_Å": 0.09, "it_and_its_neighbours_Å": "Sb 0.00 0.00 -2.22; Ir 0.82 1.13 0.05; Ir -0.94 -1.03 0.05; Ir 1.73 -1.41 -3.77; Ir -1.75 -2.15 -2.23; Ir 1.76 2.14 -2.23; Ir -1.77 1.45 -0.65; Ir -0.90 -1.07 -4.62; Ir 0.87 1.10 -4.62; Ir -0.91 2.51 -3.03; Ir -2.64 0.38 -3.03; Ir 2.65 -0.36 -1.31; Ir 0.88 -2.53 -1.31"}}, {"site_under_the_outermost_atoms_Å": 4.6, "the_guest_lies": "in the site", "formation_energy_eV": {"rev-vdW-DF2": -0.03, "RPBE": 0.41, "BEEF-vdW": -0.07, "r²SCAN+rVV10": -0.06, "range": "0.48 eV, 337% of their mean size", "signs": "differ"}, "in_rev-vdW-DF2": {"move_off_the_site_Å": 0.02, "height_over_the_clean_face's_outermost_atoms_Å": -4.57, "nearest_neighbours_Å": {"Ir": [2.76, 2.76, 2.76, 2.76, 2.76, 2.76, 2.77, 2.78, 2.78, 2.78, 2.79, 2.79]}, "bader_charge_e": 0.94, "largest_move_of_a_film_atom_Å": 0.07, "it_and_its_neighbours_Å": "Sb 0.00 0.00 -4.57; Ir 0.90 1.04 -2.18; Ir -0.84 -1.09 -2.18; Ir -2.62 0.35 -5.37; Ir -0.87 2.50 -5.37; Ir 0.89 1.06 -6.96; Ir -0.85 -1.09 -6.96; Ir 1.76 -1.44 -6.15; Ir 2.63 -0.37 -3.74; Ir 0.89 -2.50 -3.74; Ir -1.76 1.44 -2.97; Ir -1.76 -2.17 -4.57; Ir 1.77 2.15 -4.57"}}], "doubts": ["Some of these results are doubtful; see the notes after them."], "notes_on_the_results": {"doubts": ["The state at 0.7 Å isn't the lowest that was found. A structure with the guest over 2.4 Å from the site lies 0.18 eV lower, in rev-vdW-DF2 on the structures' mesh, and such structures weren't sought for themselves."]}, "run_times": ["rev-vdW-DF2 single points on a crystal at several volumes in VASP (1 atoms): 359 s on 16 vCPUs (AMD EPYC).", "RPBE single points on a crystal at several volumes in VASP (1 atoms): 35 s on 16 vCPUs (AMD EPYC).", "BEEF-vdW single points on a crystal at several volumes in VASP (1 atoms): 226 s on 16 vCPUs (Intel Xeon).", "r²SCAN+rVV10 single points on a crystal at several volumes in VASP (1 atoms): 80 s on 16 vCPUs (AMD EPYC).", "a search with the learned potential PET-MAD, 5 runs (56 atoms): 47 to 76 s each on 16 vCPUs (AMD EPYC).", "rev-vdW-DF2 relaxation of a slab in VASP, with the learned potential PET-MAD choosing the steps, 7 runs (56 atoms): 634 to 1,379 s each on 16 vCPUs (AMD EPYC, Intel Xeon).", "rev-vdW-DF2 single point on a slab in VASP, with Bader's charges by critic2, 5 runs (56 atoms): 588 to 1,047 s each on 16 vCPUs (AMD EPYC, Intel Xeon).", "RPBE, BEEF-vdW and r²SCAN+rVV10 single points on a slab in VASP, 5 runs (56 atoms): 2,697 to 3,628 s each on 16 vCPUs (AMD EPYC, Intel Xeon).", "rev-vdW-DF2 test for spin in VASP, 5 runs (56 atoms): 1,279 to 2,642 s each on 16 vCPUs (AMD EPYC, Intel Xeon).", "rev-vdW-DF2 relaxation of a molecule, and its single points in four functionals, in VASP, 2 runs (2 to 4 atoms): 132 to 213 s each on 16 vCPUs (AMD EPYC)."]}